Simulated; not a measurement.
{"formula": "MgTiO3", "space_group": "R3c", "property": "spin–orbit splittings at the band edges", "method": {"name": "r²SCAN with spin–orbit coupling", "program": "dft", "known_error": "In our tests on 11 semiconductors with no atom heavier than tellurium, r²SCAN's split-off energies were typically 5% under the measured ones (in Carrier and Wei, arXiv:cond-mat/0403409), while its gaps are usually too narrow, and its spin splittings have had only one test against measurement (Sakano et al., arXiv:1205.3005)."}, "notes": ["The bands, and so the gap, were made self-consistent with spin–orbit coupling, with no atom moved.", "Coordinates of k are in the reciprocal axes of the conventional cell.", "The remaining notes are on the crystal's structure and ground state.", "In a wide-gap oxide of Ti, V, Nb, Ta, Mo or W, the gap in r²SCAN is typically 0 to 15% below the measured edge of absorption, by our tests."], "caution": "The crystal's structure or ground state is in some doubt; see the notes after the results.", "values": {"r²SCAN_gap_without_the_coupling_eV": 3.89, "r²SCAN_gap_with_the_coupling_eV": 3.88, "valence_top_at": "near k = (0, 0, 0.34)", "conduction_bottom_at": "near k = (0.33, 0.32, 0.01)", "valence_spin_splitting_meV": 1, "conduction_spin_splitting_meV": 15}, "measured": ["Measured on MgTiO3 (geikielite, R-3): band gap 3.7 eV.", "Measured on MgTiO3 (R-3): band gap 3.7 eV (298 K)."], "structure": {"cell": {"a": 5.069, "c": 13.743}, "sites": [["Mg", "6a", 0, 0, 0], ["Ti", "6a", 0, 0, 0.2141], ["O", "18b", 0.0425, 0.3465, 0.2734]], "relaxed_in": "r²SCAN", "starting_structure": "a calculated one from the Materials Cloud three-dimensional crystals database, as copied in the data set Massive Atomic Diversity"}, "ground_state": {"method": "r²SCAN", "program": "dft", "energy_above_hull_meV_per_atom": 21, "magnetic_order": "none"}, "notes_on_the_results": {"notes": ["Without the coupling, neither edge is a threefold level that lies clear of the other bands, so no split-off energy is given.", "Spins at the valence edge: the band's two branches lie 1.2 meV apart. The edge lies 0.157 Å⁻¹ from Γ, where time reversal makes them meet, and 5.1 meV higher than the band there. That is more than the splitting, so the edge has been moved by something else, and no Rashba coefficient describes it.", "Spins at the conduction edge: the band's two branches lie 15 meV apart. The edge is a valley away from the k-points at which time reversal makes them meet, so it has no Rashba coefficient.", "The remaining notes are on the crystal's structure and ground state.", "The crystal lies 21 meV per atom above another structure of this formula, a measured one (COD 9003758) in space group R-3."]}, "run_times": {"this_property": ["r²SCAN+SOC single point with band energies (10 atoms, 108 k-points, with a search for the band edges): 73 s on 16 vCPUs (AMD EPYC)."]}}